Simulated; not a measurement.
{"formula": "Sr3LaCo2Ta2O12", "space_group": "Pm", "property": "band gap and magnetic moments under pressure", "method": {"name": "r²SCAN+U (U = 2.3 eV on Co), from cells of slightly less and more volume with the shape and atoms relaxed, at 0 K", "program": "dft", "known_error": "In our tests of r²SCAN on nine mostly stiff crystals without moments, the gap's dE/d ln V was on average 1.0 eV from the measured one and its dE/dP 7 meV per GPa, though a soft crystal's error per GPa can be many times that, and those tests say nothing of a magnet's slopes."}, "notes": ["The slopes leave out spin–orbit coupling, which can change them.", "The remaining notes are on the crystal's structure and ground state.", "In our tests on oxides, the gap in r²SCAN with a U missed measured ones by 0.5 eV on average, and was about as often too wide as too narrow.", "r²SCAN+U can choose the wrong magnetic order, or give one to a crystal that really has none.", "With a U, an order of the d orbitals can distort a crystal far more than it really does."], "caution": "Some of these results are doubtful; see the notes after them.", "values": {"gap_slope_with_pressure_meV_per_GPa": -21.9, "gap_slope_with_log_volume_eV": 3.5, "least_direct_gap_slope_with_log_volume_eV": 3.5, "log_moment_slope_with_log_volume": 0.08, "hydrostatic_bulk_modulus_GPa": 160}, "structure": {"cell": {"a": 5.701, "b": 5.632, "c": 15.727, "beta": 90.03}, "sites": [["Sr", "1a", 0, 0, 0], ["Sr", "1a", 0.0059, 0, 0.2508], ["Sr", "1a", 0.0149, 0, 0.7525], ["Sr", "1b", 0.4965, 0.5, 0.7513], ["Sr", "1b", 0.4988, 0.5, 0.2498], ["Sr", "1b", 0.5139, 0.5, 0.501], ["La", "1a", 0.0093, 0, 0.5018], ["La", "1b", 0.5081, 0.5, 0.9999], ["Co", "1a", 0.5013, 0, 0.1308], ["Co", "1a", 0.5059, 0, 0.3748], ["Co", "1a", 0.5086, 0, 0.6222], ["Co", "1b", 0.0033, 0.5, 0.8767], ["Ta", "1a", 0.5043, 0, 0.8751], ["Ta", "1b", 0.006, 0.5, 0.124], ["Ta", "1b", 0.0066, 0.5, 0.6297], ["Ta", "1b", 0.0101, 0.5, 0.3744], ["O", "1a", 0.431, 0, 0.4905], ["O", "1a", 0.4422, 0, 0.0071], ["O", "1a", 0.5596, 0, 0.2496], ["O", "1a", 0.5755, 0, 0.7555], ["O", "1b", 0.0739, 0.5, 0.4979], ["O", "1b", 0.081, 0.5, 0.0051], ["O", "1b", 0.935, 0.5, 0.7474], ["O", "1b", 0.9359, 0.5, 0.2509], ["O", "2c", 0.2442, 0.2549, 0.1442], ["O", "2c", 0.2476, 0.2548, 0.357], ["O", "2c", 0.2489, 0.2541, 0.6378], ["O", "2c", 0.2625, 0.2453, 0.8636], ["O", "2c", 0.7392, 0.2506, 0.9004], ["O", "2c", 0.7526, 0.2601, 0.1085], ["O", "2c", 0.7697, 0.2492, 0.3927], ["O", "2c", 0.7734, 0.2509, 0.6009]], "relaxed_in": "r²SCAN+U (U = 2.3 eV on Co)", "starting_structure": "a calculated one from the Materials Project"}, "ground_state": {"method": "r²SCAN+U", "program": "dft", "energy_above_hull_meV_per_atom": 0, "band_gap_eV": 1.07, "band_gap_with_spin_orbit_eV": 1.03, "magnetic_order": "antiferromagnetic", "kind_of_order_is_decided_in_this_method": false}, "notes_on_the_results": {"notes": ["With 2% less and more volume (steps of 0.02 in ln V), and the shape and atoms relaxed, in the same magnetic order, the pressure changes by +3.35 and −3.05 GPa, which is a bulk modulus of 160 GPa. Each 1% of volume changes a by 0.29%, b by 0.37% and c by 0.35%, and the angles too.", "The r²SCAN+U gap changes by −67 meV when squeezed and by +73 meV when stretched, so dE/d ln V is 3.50 eV and dE/dP is −21.9 meV per GPa.", "The gap stays direct, so the least direct gap has nearly the same slope.", "The integral of the spin density's size, which is 0.34 μB per atom, changes by −0.16% when squeezed and by +0.15% when stretched, so d ln m/d ln V is 0.08.", "Its elastic constants didn't settle whether the structure is mechanically stable, and these results are for it with its symmetry kept.", "The remaining notes are on the crystal's structure and ground state.", "The crystal's relaxation began in space group Pmm2 with 40 atoms in the primitive cell, and didn't keep that symmetry."]}, "run_times": {"this_property": ["r²SCAN+U relaxation in a fixed cell, 7 runs (80 atoms, 40 k-points, spin-polarised): from 8.3 min (4 steps) to 21 min (10 steps) on 16 vCPUs, summing to 99 min.", "r²SCAN+U single point with band energies, 3 runs (80 atoms, 40 k-points, spin-polarised): from 4.5 min to 6.5 min (both of those: bands at 38 k-points) on 16 vCPUs (Intel Xeon), summing to 17 min.", "Together these used 31 vCPU-hours."]}}